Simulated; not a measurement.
{"step": "HI* → H* + I*", "covered_by": "I*, 8 in the cell, or 6.4 a nm²", "face": "tetragonal WSi₂(112)", "about": "Part of a network of reactions for the thermal atomic layer deposition of WSi2 on itself. The slab was cut from the crystal at rev-vdW-DF2's lattice (a = 3.226, c = 7.858 Å), and is 8.4 Å thick, with its lowest 57% of atoms held and Si outermost. In rev-vdW-DF2 it had the lowest surface energy of 19 endings of 9 low-index faces that aren't polar, each in its smallest cell, at chemical potentials midway between those of the film's equilibria with its two neighbouring solids. In rev-vdW-DF2's tests of this slab with Cl, CO and an adatom, a finer k-mesh than the energies' moved an energy of adsorption by up to 0.005 eV (0.3%), a wider cell (where the site was the same) by 0.04 eV (2.4%), and more held layers by 0.09 eV (5.5%), where the percentages are of those energies' mean size. Its outer atoms shift off their symmetric places, in patterns that lie within 0.02 eV a cell of one another. The film is taken to be this form of the crystal, though it may grow in another, or be amorphous.", "method": "Plane-wave PAW DFT in our DFT code. rev-vdW-DF2 made the structures and vibrations, from starts that learned potentials proposed, and r²SCAN+rVV10, optB88-vdW and RPBE are single points on those structures. optB88-vdW is close kin to rev-vdW-DF2, so their agreement shows little. RPBE has no dispersion, so it binds large fragments too weakly, to the slab and to each other. A star marks what is adsorbed. Energies are electronic, with no zero-point energy unless they say so. PET-MAD ran with D3 dispersion. The slab is W24Si60, with its lowest 48 atoms held, in a cell of 1.24 nm² by 27.5 Å, with a dipole correction. Its k-mesh is 2×2 shifted for structures and 3×3 for energies, which are extrapolated from a Gaussian smearing of 0.2 eV. Each energy had a search for lower electronic states. rev-vdW-DF2's also tested for a magnet, and the other methods have spin only where it found one. In a bond or a structure the slab's atoms are marked (s) and the layer's (l), and z is from the slab's highest atom under the layer alone. Atoms count as bonded within 1.22 times the sum of their covalent radii plus 0.1 Å, and hollows of different stacking aren't told apart. Wavenumbers are with the slab held still, so by the reduced mass the stretch of a bond to one of its atoms is too low, by up to about half where that atom is much the lighter. The layer is held still too, so the stretch of a heavy atom's bond to one of its light atoms can be several times too low. The layer's copies are spectators, and whatever the equation names is added to them. Every structure has that same count, which stay whole on the slab but are arranged anew, and its energy is taken against the layer alone, as its own search arranged it, which needn't be the lowest way. What is added can squeeze the spectators into the rest of a small cell, which can cost more than on a wide face at this coverage. Only a metal atom that is added, bare or in a complex, may bond to spectators, and not if one of its ligands is their like. Any other bond to one counts as another species, and so as another step. Whether such a layer would form, or last at a process's temperature, isn't tested here. Each reactant and product is at its lowest found, in a cell of its own with the whole layer.", "the_layer_alone_in_rev-vdW-DF2": {"copies_by_their_bonds": {"I to 1 Si": 6, "I to 1 Si and 1 W": 2}, "it_rebuilds_the_face": "It moves atoms of the slab by up to about 0.9 Å."}, "search": "The learned potential PET-MAD began 18 scans and 40 guesses with the bonds half made, tried tops in 96 further arrangements of the spectators, and refined the lowest. DFT tried 2 of its lowest paths, and a lower one may exist. Moves between sites, of the spectators too, are taken to be faster than the step.", "known_errors": ["Against 15 barriers of small molecules on Ru, Rh, Ir and NiAl, derived from measurements (three are those of functionals that match molecular beams, one of them RPBE), the mean absolute error was 0.41 eV (46% of the mean size) in rev-vdW-DF2, 0.50 (55%) in r²SCAN+rVV10, 0.35 (39%) in optB88-vdW and 0.16 (18%) in RPBE. On average rev-vdW-DF2 put the 7 from the gas 0.56 eV (77%) too low, the 5 splittings on the surface 0.29 eV (31%) too low and the 3 recombinations 0.28 eV (22%) too high. In rev-vdW-DF2, 29 differences between them of over 0.2 eV (0.87 on average) were 58% off, and 86% had the right sign. So rev-vdW-DF2 missed our pass mark (0.2 eV and 25%, with differences under 50% off and 85% right in sign). RPBE met it. Trends between faces are barely tested. No measured case had a halogen, a precursor or a large ligand, or was on Mo or a silicide.", "That check is of clean faces. Among spectators only two values were checked, water's binding among O on Ru and CO's barrier to burning among O on Rh (with 0.44 of a layer, against the measured 0.5), and the mean absolute error was 0.18 eV (20% of the mean size) in rev-vdW-DF2, 0.33 (37%) in r²SCAN+rVV10, 0.18 (21%) in optB88-vdW and 0.27 (30%) in RPBE. These are too few for a pass.", "A lower arrangement may exist. A fragment that is no step's reactant has seldom had such a start.", "Of 161 random states and tops on covered faces, a search twice as long from another seed found one lower by over 0.1 eV for 29 (18%), by 1.12 eV at most, and only a higher one for 25. It found one for 1 of the 2 that had none.", "In 14 random cases with no spin in the narrower cells, VASP's r²SCAN+rVV10 gave the saddles' heights over their two ends within 0.008 eV of this program's on average (1.0% of their mean size), and 0.04 eV at worst."], "outcome": "The top is a saddle that was converged on DFT's forces, with a negative curvature along its mode. DFT relaxations from its two sides gave the structures before and after it. Those could stop at 0.05 eV/Å, so either may be a shelf and no true minimum.", "top_above_the_reactants_eV": {"covered": {"rev-vdW-DF2": 0.59, "r²SCAN+rVV10": 0.65, "optB88-vdW": 0.62, "RPBE": 1.26, "range": "0.67 eV, 86% of their mean size (0.06 eV without RPBE)"}, "clean": {"rev-vdW-DF2": 0.0, "r²SCAN+rVV10": -0.03, "optB88-vdW": 0.04, "RPBE": 0.08}}, "top_above_the_free_molecule_eV": {"covered": {"rev-vdW-DF2": 0.31, "r²SCAN+rVV10": 0.34, "optB88-vdW": 0.28, "RPBE": 1.32, "range": "1.04 eV, 185% of their mean size (0.06 eV without RPBE)", "signs": "agree"}, "clean": {"rev-vdW-DF2": -0.34, "r²SCAN+rVV10": -0.38, "optB88-vdW": -0.33, "RPBE": 0.11}}, "top_above_the_products_eV": {"covered": {"rev-vdW-DF2": 1.51, "r²SCAN+rVV10": 1.68, "optB88-vdW": 1.51, "RPBE": 1.48, "range": "0.20 eV, 13% of their mean size (0.17 eV without RPBE)"}, "clean": {"rev-vdW-DF2": 1.86, "r²SCAN+rVV10": 2.05, "optB88-vdW": 1.93, "RPBE": 1.95}}, "reaction_energy_eV": {"covered": {"rev-vdW-DF2": -0.92, "r²SCAN+rVV10": -1.03, "optB88-vdW": -0.89, "RPBE": -0.22, "range": "0.81 eV, 106% of their mean size (0.14 eV without RPBE)", "signs": "agree"}, "clean": {"rev-vdW-DF2": -1.86, "r²SCAN+rVV10": -2.08, "optB88-vdW": -1.89, "RPBE": -1.87}}, "rise_of_the_top_from_the_clean_face_eV": {"rev-vdW-DF2": 0.65, "r²SCAN+rVV10": 0.72, "optB88-vdW": 0.61, "RPBE": 1.21, "range": "0.60 eV, 75% of their mean size (0.11 eV without RPBE)", "signs": "agree"}, "rates": {"about": "By transition-state theory, at kT/h over the highest in free energy of the top and the two sides, with no tunnelling, diffusion or count of equivalent paths. Where two fragments meet, a constant is per site, and is to be multiplied by both coverages. The adsorbate's atoms vibrate harmonically on a rigid slab, with imaginary modes and those under 50 cm⁻¹ raised to that, which understates the entropy of what is loosely bound. They leave out the layer's own vibrations and the entropy of its arrangements.", "°C": [200, 300, 400], "forward": {"rev-vdW-DF2_zero_point_change_to_the_top_eV": -0.08, "rev-vdW-DF2_prefactor_over_the_top_at_300_°C_per_s": "1.5e+12", "log10_rate_constant_per_s": {"rev-vdW-DF2": [6.7, 7.7, 8.4], "r²SCAN+rVV10": [6.1, 7.2, 7.9], "optB88-vdW": [6.4, 7.4, 8.1], "RPBE": [-0.4, 1.8, 3.4], "range": [7.1, 5.9, 5.0], "range_without_RPBE": [0.6, 0.5, 0.5]}}, "backward": {"rev-vdW-DF2_zero_point_change_to_the_top_eV": -0.11, "rev-vdW-DF2_prefactor_over_the_top_at_300_°C_per_s": "2.2e+13", "log10_rate_constant_per_s": {"rev-vdW-DF2": [-1.7, 1.0, 2.9], "r²SCAN+rVV10": [-3.5, -0.5, 1.6], "optB88-vdW": [-1.7, 1.0, 2.9], "RPBE": [-1.3, 1.3, 3.1], "range": [2.2, 1.8, 1.5], "range_without_RPBE": [1.8, 1.5, 1.3]}}, "from_the_gas": {"about": "Of an ideal gas that is trapped at every collision, and then either leaves or takes this step, on 15 sites a nm². It assumes a free way to where the path begins, which may be a ready hole in the layer, so the real chance may be orders of magnitude lower.", "collisions_per_site_and_s_at_10_Pa": [7100.0, 6500.0, 6000.0], "log10_chance_per_collision_if_the_way_in_is_free": {"rev-vdW-DF2": [-5.3, -4.7, -4.2], "r²SCAN+rVV10": [-5.6, -5.0, -4.5], "optB88-vdW": [-5.0, -4.4, -4.0], "RPBE": [-16.1, -13.6, -11.8], "range": [11.1, 9.2, 7.8], "range_without_RPBE": [0.6, 0.6, 0.5]}}}, "in_rev-vdW-DF2": {"apart": {"HI*": "it lies clear of the slab", "H*": "H to 1 W", "I*": "I to 1 Si and 1 W"}, "along_the_path": {"before": {"eV_against_the_top_on_the_structures_mesh": -0.5, "parting_I1–H2_Å": 1.64, "bonded": "it lies clear of the slab"}, "top": {"eV_against_the_top_on_the_structures_mesh": 0.0, "parting_I1–H2_Å": 1.83, "bonded": "no bond to the slab"}, "after": {"eV_against_the_top_on_the_structures_mesh": -0.55, "parting_I1–H2_Å": 2.88, "bonded": "I to 1 Si; H to 1 W"}}, "at_the_top": {"bonds_to_the_slab_Å": "none, and the nearest contact is 2.22 Å", "own_bonds_Å": {"I1–H2": 1.83}, "bader_charge_e": -0.21, "bader_charges_e": {"I1": -0.17, "H2": -0.04}, "work_function_eV": {"the_layer_alone": 5.05, "with_it": 5.03}, "wavenumbers_cm-1": "322i 47 82 91 506 664", "to_the_nearest_spectators_Å": ["I1–I(l) 3.66", "I1–I(l) 3.68", "I1–I(l) 3.93"], "structure_Å": "I1 0.00 0.00 2.47; H2 0.40 -0.79 0.87; I(l) -1.22 -3.46 2.39; I(l) 1.53 3.34 2.55; I(l) -2.19 2.98 1.16"}}, "doubts": ["Some of these results are doubtful; see the notes after them."], "notes_on_the_results": {"doubts": ["HI*, with the layer, moves an atom of the slab by about 0.94 Å, so it doesn't simply lie on the face as that was cut.", "In rev-vdW-DF2 4 of 5 starts of HI* on the clean face didn't stay as they were. The lowest of those became H* + I*, 1.79 eV below the given state, which may be short-lived.", "H*, with the layer, moves an atom of the slab by about 0.93 Å, so it doesn't simply lie on the face as that was cut.", "I*, with the layer, moves an atom of the slab by about 1.7 Å, so it doesn't simply lie on the face as that was cut.", "The top, with the layer, moves an atom of the slab by about 1.2 Å, so it doesn't simply lie on the face as that was cut."]}, "run_times": ["a search for a fragment's layers with the learned potential PET-MAD (102 atoms): 2,948 s on 16 vCPUs (AMD EPYC).", "anneals by molecular dynamics, and relaxations with a learned potential, and not DFT (92 atoms): 108 s on one shared H100.", "relaxations with a learned potential, and not DFT (92 atoms): 1 s on one shared H100.", "rev-vdW-DF2 relaxation of a slab in our DFT code, 5 runs (92 atoms): 66 to 163 s each on 16 vCPUs (AMD EPYC, Intel Xeon).", "rev-vdW-DF2 single point on a slab in our DFT code, with a search for lower electronic states, 4 runs (92 to 94 atoms): 58 to 365 s each on 16 vCPUs (AMD EPYC, Intel Xeon).", "a search for a fragment's poses with the learned potential PET-MAD (86 atoms): 104 s on 16 vCPUs (AMD EPYC).", "a search for a step's saddles with the learned potential PET-MAD, 2 runs (86 to 94 atoms): 1,264 to 1,765 s each on 16 vCPUs (AMD EPYC, Intel Xeon).", "a search for a fragment's poses among spectators with the learned potential PET-MAD (94 atoms): 618 s on 16 vCPUs (AMD EPYC).", "rev-vdW-DF2 search for a saddle and its ends in our DFT code, with the learned potential PET-MAD choosing the steps (94 atoms): 627 s on 16 vCPUs (AMD EPYC).", "r²SCAN+rVV10 single point on a slab in our DFT code, with a search for lower electronic states, 2 runs (92 to 94 atoms): 183 to 219 s each on 16 vCPUs (AMD EPYC, Intel Xeon).", "optB88-vdW single point on a slab in our DFT code, with a search for lower electronic states, 2 runs (92 to 94 atoms): 110 to 156 s each on 16 vCPUs (Intel Xeon).", "RPBE single point on a slab in our DFT code, with a search for lower electronic states, 2 runs (92 to 94 atoms): 35 to 56 s each on 16 vCPUs (AMD EPYC).", "rev-vdW-DF2 force constants of an adsorbate by finite differences in our DFT code (94 atoms): 189 s on 16 vCPUs (Intel Xeon)."]}